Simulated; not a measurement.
{"material": "amorphous SiO₂/largely crystalline HfO₂ with an oxide layer of 50% Mg and 50% Ti", "family": "dipole layers between amorphous silica and largely crystalline hafnia", "design": {"dopant": "Mg", "codopant": "Ti", "share": 50}, "added_cations_1e14_per_cm2": {"Mg": 3.63, "Ti": 3.63}, "method": "Learned potentials made this structure. NEP89 quenched the two films, and PET-MAD relaxed them, and then, with every mass set to 25 u, melted the middle of the stack at 5000 K, held it at 3200 K for 4.5 ps, cooled it to 1400 K in 9 ps and then to 100 K, and relaxed it. r²SCAN at 500 eV (PAW, Γ point, dipole correction) then relaxed it for up to 12 steps, towards 0.12 eV/Å. Atoms tagged 0 stayed where the potentials put them, and those tagged 2 moved as one body. The undoped stacks' and crystalline oxides' values were calculated beforehand in the DFT code, with the same PAW files. A threshold shift is the vacuum step of a blank, which is the same stack with a layer of HfO₂, less this stack's.", "check_against_measurements": "This method missed its check: for six elements, differences between mean shifts were 0.32 V off, where 0.25 was allowed and predicting no change gives 0.44. That supports a large change's direction, and not its size. The other quantities are unchecked. Measured with Ti alone, in other stacks: about +0.25 V for 1 nm of its oxide (Maeng et al., Applied Physics Letters 96, 082905, 2010).", "limits": "There is no silicon channel, gate metal or fixed charge, and the layer was put at the interface by hand. The potentials have no explicit long-range electrostatics. PET-MAD's energies favour large dipoles more than r²SCAN's do, so it probably exaggerates differences between layers. The slab's free faces can set its gap. The melt's height is fixed by an assumed volume for each oxide, which the added thickness mostly repeats.", "note": "This is one small glass. Its step scatters from glass to glass by 0.6 to 1.2 V, depending on the layer, so only the mean of many is a prediction. A state's shares are as the DFT code divides it among the atoms, and another division would give other shares.", "zero_of_the_shifts": "The blank only adds HfO₂ to HfO₂, which should shift nothing, yet its vacuum step lies 0.26 ± 0.05 V from that of the stack with no layer, for an unknown cause. So the zero of these shifts is unsure by about that much, and those from the blank were mostly more negative than the measured ones. This layer's mean shift is negative from the blank and positive from the stack with no layer, so the calculation doesn't show which way it moves a threshold.", "threshold_shift_of_all_cells_V": {"mean": -0.203, "standard_error": 0.084, "cells": 128, "mean_from_the_stack_with_no_layer": 0.062}, "r2SCAN": {"vacuum_step_hafnia_less_silica_eV": -2.399, "slab_gap_eV": 3.046, "highest_filled_state_shares": {"Si": 0.04, "O": 0.94, "Hf": 0.0, "Mg": 0.01, "Ti": 0.01}, "lowest_empty_state_shares": {"Si": 0.0, "O": 0.25, "Hf": 0.11, "Mg": 0.0, "Ti": 0.64}, "threshold_shift_V": -0.003, "largest_force_left_eV_per_angstrom": 0.083, "dopants": {"Mg": {"effective_coordination_number": 4.33, "oxygen_bond_angstrom": 2.011, "share_of_its_oxygens_on_Si": 0.47, "share_of_its_oxygens_on_Hf": 0.65}, "Ti": {"effective_coordination_number": 4.15, "oxygen_bond_angstrom": 1.851, "share_of_its_oxygens_on_Si": 0.41, "share_of_its_oxygens_on_Hf": 0.53}}, "Si_O_Si_bridges": 40, "oxygens_on_one_Si": 17, "O_O_bonds": 0}, "structure_from_the_learned_potentials": {"cell_angstrom": [10.5, 10.5, 29.0], "elements": "Si O O O O O Si Si Si O O Si O O O O Si O Si O O Si Si O O O Si O O Si O O Si Si O Si O Si O O Si Si Si O O O O O Si O O O O O O O O O Si O O O Si O Si O Si O O O Si O Hf Hf Hf O O O O O O O O O O O O Hf Hf Hf O O Hf Hf Hf O Hf Hf O Hf Hf O O O O O Hf O O O Hf Hf O Hf O O O Hf O Hf O O O O O O O O Hf O O O O O O Hf Hf Hf O Hf O O O O O Mg O O Ti Ti O O Ti Mg Mg Mg O Ti O O O O O O", "tags": "11100010111010010101100000010100011110001100100101010010101101101001010122221122211221111112112221212121112211112111221221111222221221212221112211111111111111111111", "positions_angstrom": [[8.956, 6.557, 11.313], [8.951, 5.453, 10.115], [5.598, 9.372, 10.469], [1.648, 9.165, 5.842], [3.771, 7.743, 5.464], [7.476, 1.032, 6.105], [1.155, 6.231, 12.69], [8.667, 5.42, 8.518], [5.568, 9.737, 14.622], [6.452, 9.645, 15.962], [5.827, 3.231, 11.801], [5.131, 8.196, 6.251], [10.266, 1.139, 13.176], [7.151, 5.95, 8.398], [3.136, 3.356, 7.408], [4.164, 6.676, 12.354], [9.757, 3.975, 6.496], [4.976, 2.957, 14.515], [4.71, 3.02, 7.38], [3.934, 1.235, 10.955], [1.685, 4.344, 9.572], [0.182, 9.459, 6.458], [2.316, 7.725, 6.16], [6.136, 0.165, 8.127], [9.752, 8.157, 6.121], [8.655, 4.036, 7.684], [6.038, 0.501, 6.568], [2.357, 1.568, 13.558], [9.465, 2.635, 5.691], [2.131, 3.845, 11.046], [4.958, 1.707, 6.442], [1.26, 6.576, 5.741], [10.224, 6.617, 6.306], [3.252, 7.74, 11.656], [2.464, 2.409, 16.292], [5.001, 2.441, 10.531], [8.006, 0.858, 14.653], [5.891, 5.716, 7.41], [1.317, 1.88, 8.709], [0.708, 3.971, 7.213], [6.548, 10.417, 9.649], [1.993, 6.391, 15.726], [0.189, 0.71, 8.868], [9.818, 6.382, 7.877], [8.631, 9.94, 12.344], [0.458, 9.828, 8.034], [9.933, 0.17, 5.742], [6.339, 1.256, 10.569], [9.016, 1.282, 6.459], [3.731, 3.667, 10.916], [6.062, 6.858, 6.235], [10.368, 0.146, 10.369], [9.345, 1.273, 8.079], [4.539, 5.926, 8.301], [3.467, 7.677, 10.066], [2.402, 7.455, 7.771], [9.506, 8.005, 10.83], [9.585, 5.311, 5.568], [1.001, 2.158, 13.078], [1.131, 2.682, 11.528], [4.741, 8.423, 7.822], [3.471, 9.258, 12.202], [9.172, 0.122, 13.734], [5.104, 2.772, 8.924], [9.181, 9.606, 10.846], [5.697, 9.625, 5.745], [1.774, 3.389, 8.278], [10.082, 5.86, 12.357], [5.662, 4.224, 6.81], [1.635, 7.509, 11.872], [3.788, 7.325, 8.578], [8.038, 9.832, 9.73], [4.435, 4.467, 23.096], [7.935, 9.719, 23.114], [6.185, 1.802, 21.999], [7.935, 0.687, 21.722], [3.183, 5.305, 15.641], [5.765, 5.283, 13.866], [6.187, 8.425, 23.483], [4.436, 3.214, 21.511], [7.939, 8.468, 21.529], [9.646, 9.539, 14.841], [8.485, 6.273, 14.551], [6.183, 5.614, 23.529], [6.182, 0.368, 23.535], [9.56, 1.56, 19.891], [9.842, 5.135, 19.847], [6.37, 7.472, 17.755], [7.91, 0.123, 19.486], [4.632, 5.023, 19.498], [6.265, 6.442, 19.887], [4.435, 0.686, 21.714], [5.185, 4.888, 15.82], [9.173, 6.178, 16.397], [4.435, 9.721, 23.111], [0.935, 0.688, 21.715], [0.935, 4.468, 23.101], [7.849, 5.042, 19.747], [4.437, 8.466, 21.528], [0.203, 1.118, 18.297], [7.934, 4.466, 23.1], [2.297, 7.851, 16.314], [2.685, 0.371, 23.532], [7.605, 1.134, 17.599], [2.269, 2.148, 19.776], [4.145, 3.388, 18.322], [2.687, 7.056, 22.008], [9.682, 3.175, 23.474], [5.004, 5.771, 17.749], [0.468, 3.451, 14.01], [5.948, 2.23, 18.134], [3.325, 9.413, 17.007], [9.688, 8.427, 23.485], [8.413, 9.931, 16.387], [9.255, 4.176, 15.935], [9.533, 10.042, 18.168], [7.936, 5.942, 21.716], [9.684, 1.805, 22.003], [2.669, 5.453, 19.77], [9.687, 7.058, 22.009], [2.687, 5.615, 23.529], [10.095, 1.712, 16.467], [8.373, 7.97, 16.777], [7.925, 5.779, 17.928], [6.333, 1.29, 19.906], [2.686, 3.175, 23.467], [0.93, 3.214, 21.517], [9.686, 0.37, 23.536], [2.685, 1.804, 21.998], [7.935, 3.215, 21.514], [0.796, 3.254, 18.111], [9.685, 5.615, 23.529], [0.937, 5.939, 21.715], [4.609, 8.413, 17.943], [0.936, 8.465, 21.527], [0.666, 3.427, 16.058], [0.935, 9.722, 23.11], [6.186, 7.057, 22.008], [6.184, 3.173, 23.468], [1.121, 4.245, 19.783], [6.364, 3.82, 19.419], [4.048, 10.043, 15.217], [4.436, 5.94, 21.71], [2.685, 8.427, 23.481], [7.576, 6.618, 12.129], [9.217, 4.546, 13.78], [2.054, 4.969, 12.215], [0.736, 5.675, 16.575], [6.306, 2.422, 13.409], [2.985, 1.98, 18.04], [1.955, 0.182, 17.913], [6.194, 6.694, 15.801], [6.763, 6.787, 13.854], [4.624, 4.86, 12.298], [8.139, 2.546, 15.844], [3.621, 1.56, 14.884], [7.098, 9.03, 18.824], [4.769, 10.362, 11.738], [1.256, 6.487, 14.266], [7.767, 3.264, 13.842], [5.943, 8.468, 13.708], [6.449, 3.436, 16.593], [5.585, 0.494, 13.463], [4.433, 0.917, 17.63]]}, "structure_after_r2SCAN": {"cell_angstrom": [10.5, 10.5, 29.0], "elements": "Si O O O O O Si Si Si O O Si O O O O Si O Si O O Si Si O O O Si O O Si O O Si Si O Si O Si O O Si Si Si O O O O O Si O O O O O O O O O Si O O O Si O Si O Si O O O Si O Hf Hf Hf O O O O O O O O O O O O Hf Hf Hf O O Hf Hf Hf O Hf Hf O Hf Hf O O O O O Hf O O O Hf Hf O Hf O O O Hf O Hf O O O O O O O O Hf O O O O O O Hf Hf Hf O Hf O O O O O Mg O O Ti Ti O O Ti Mg Mg Mg O Ti O O O O O O", "tags": "11100010111010010101100000010100011110001100100101010010101101101001010122221122211221111112112221212121112211112111221221111222221221212221112211111111111111111111", "positions_angstrom": [[9.105, 6.52, 11.327], [9.0, 5.442, 10.113], [5.662, 9.401, 10.477], [1.648, 9.165, 5.842], [3.771, 7.743, 5.464], [7.476, 1.032, 6.105], [1.327, 6.234, 12.726], [8.667, 5.42, 8.518], [5.868, 9.688, 14.62], [6.789, 9.675, 15.936], [6.018, 3.203, 11.827], [5.131, 8.196, 6.251], [10.588, 1.04, 13.146], [7.151, 5.95, 8.398], [3.136, 3.356, 7.408], [4.323, 6.678, 12.32], [9.757, 3.975, 6.496], [5.322, 2.851, 14.609], [4.71, 3.02, 7.38], [4.058, 1.281, 10.998], [1.802, 4.323, 9.589], [0.182, 9.459, 6.458], [2.316, 7.725, 6.16], [6.136, 0.165, 8.127], [9.752, 8.157, 6.121], [8.655, 4.036, 7.684], [6.038, 0.501, 6.568], [2.682, 1.506, 13.557], [9.465, 2.635, 5.691], [2.326, 3.864, 11.05], [4.958, 1.707, 6.442], [1.26, 6.576, 5.741], [10.224, 6.617, 6.306], [3.388, 7.753, 11.675], [2.826, 2.325, 16.336], [5.135, 2.46, 10.534], [8.345, 0.858, 14.659], [5.891, 5.716, 7.41], [1.317, 1.88, 8.709], [0.708, 3.971, 7.213], [6.615, 10.418, 9.626], [2.3, 6.304, 15.754], [0.189, 0.71, 8.868], [9.818, 6.382, 7.877], [8.76, 9.967, 12.346], [0.458, 9.828, 8.034], [9.933, 0.17, 5.742], [6.46, 1.283, 10.51], [9.016, 1.282, 6.459], [3.935, 3.728, 10.947], [6.062, 6.858, 6.235], [10.407, 0.147, 10.367], [9.345, 1.273, 8.079], [4.539, 5.926, 8.301], [3.486, 7.707, 10.071], [2.402, 7.455, 7.771], [9.605, 7.988, 10.848], [9.585, 5.311, 5.568], [1.311, 2.08, 13.085], [1.4, 2.65, 11.556], [4.741, 8.423, 7.822], [3.638, 9.255, 12.262], [9.441, 0.084, 13.699], [5.104, 2.772, 8.924], [9.249, 9.582, 10.838], [5.697, 9.625, 5.745], [1.774, 3.389, 8.278], [10.266, 5.85, 12.348], [5.662, 4.224, 6.81], [1.781, 7.562, 11.991], [3.788, 7.325, 8.578], [8.087, 9.784, 9.733], [4.89, 4.265, 23.168], [8.39, 9.517, 23.187], [6.64, 1.6, 22.072], [8.39, 0.485, 21.794], [3.497, 5.221, 15.685], [5.969, 5.239, 13.914], [6.642, 8.223, 23.556], [4.891, 3.012, 21.584], [8.394, 8.266, 21.601], [9.907, 9.456, 14.77], [8.801, 6.174, 14.58], [6.638, 5.412, 23.601], [6.637, 0.166, 23.608], [10.013, 1.348, 19.954], [10.282, 4.93, 19.944], [6.762, 7.333, 17.852], [8.325, -0.024, 19.529], [5.064, 4.864, 19.57], [6.697, 6.276, 19.969], [4.89, 0.484, 21.786], [5.505, 4.769, 15.883], [9.514, 6.106, 16.414], [4.89, 9.519, 23.184], [1.39, 0.486, 21.787], [1.39, 4.266, 23.174], [8.289, 4.891, 19.801], [4.893, 8.264, 21.6], [0.568, 0.972, 18.283], [8.389, 4.264, 23.172], [2.644, 7.77, 16.314], [3.14, 0.169, 23.604], [7.988, 1.015, 17.652], [2.733, 2.024, 19.853], [4.549, 3.26, 18.382], [3.142, 6.855, 22.081], [10.137, 2.973, 23.547], [5.376, 5.645, 17.836], [0.777, 3.34, 14.06], [6.339, 2.084, 18.189], [3.702, 9.31, 17.03], [10.143, 8.225, 23.557], [8.745, 9.857, 16.356], [9.604, 4.106, 15.972], [9.886, 9.914, 18.137], [8.391, 5.74, 21.788], [10.14, 1.603, 22.076], [3.106, 5.288, 19.89], [10.142, 6.856, 22.082], [3.142, 5.413, 23.602], [10.454, 1.637, 16.482], [8.663, 7.896, 16.775], [8.368, 5.698, 18.018], [6.754, 1.139, 19.968], [3.142, 2.973, 23.539], [1.386, 3.013, 21.59], [10.141, 0.168, 23.608], [3.14, 1.602, 22.07], [8.39, 3.013, 21.587], [1.212, 3.096, 18.17], [10.14, 5.413, 23.602], [1.392, 5.738, 21.788], [5.011, 8.308, 17.925], [1.391, 8.263, 21.6], [1.022, 3.353, 16.112], [1.39, 9.52, 23.183], [6.641, 6.855, 22.08], [6.639, 2.971, 23.541], [1.572, 4.057, 19.858], [6.809, 3.666, 19.467], [4.359, 9.98, 15.241], [4.892, 5.738, 21.783], [3.14, 8.225, 23.554], [7.755, 6.543, 12.195], [9.541, 4.468, 13.803], [2.197, 4.99, 12.199], [1.078, 5.602, 16.659], [6.583, 2.383, 13.409], [3.364, 1.868, 18.083], [2.323, 0.057, 17.944], [6.582, 6.52, 15.899], [7.049, 6.694, 13.954], [4.939, 4.917, 12.249], [8.467, 2.498, 15.843], [3.919, 1.486, 14.91], [7.49, 8.863, 18.951], [4.878, 10.396, 11.764], [1.468, 6.364, 14.329], [8.03, 3.256, 13.842], [6.182, 8.341, 13.81], [6.808, 3.337, 16.665], [5.878, 0.416, 13.446], [4.801, 0.8, 17.666]]}, "run_times": ["melt and quench of 2 cells with the learned potential PET-MAD, 64 runs (164 atoms): 3,174 to 5,339 s each on 4 vCPUs (AMD EPYC, Intel Xeon).", "r²SCAN relaxation, 128 runs (164 atoms): 105 to 850 s each on 16 vCPUs (AMD EPYC, Intel Xeon).", "HSE06 single point, 4 runs (164 atoms): 424 to 1,184 s each on 16 vCPUs (AMD EPYC, Intel Xeon)."]}